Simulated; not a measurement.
{"fragment": "Al(N(CH3)2)Cp", "formula": "AlC7H11N", "abbreviations": {"Cp": "cyclopentadienyl, C5H5"}, "face": "Al₃Ta(110)", "about": "Part of a network of reactions for the thermal atomic layer deposition of Al3Ta on itself. The slab was cut from the crystal at rev-vdW-DF2's lattice (a = 3.846, c = 8.550 Å), and is 8.1 Å thick, with its lowest 57% of atoms held and Al outermost. In rev-vdW-DF2 it had the lowest surface energy of 23 endings of 9 low-index faces that aren't polar, each in its smallest cell, at chemical potentials midway between those of the film's equilibria with its two neighbouring solids. In rev-vdW-DF2's tests of this slab with Cl, CO and an adatom, a finer k-mesh than the energies' moved an energy of adsorption by up to 0.01 eV (0.7%), a wider cell (where the site was the same) by 0.01 eV (0.6%), and more held layers by 0.04 eV (2.3%), where the percentages are of those energies' mean size.", "method": "Plane-wave PAW DFT. rev-vdW-DF2 made the structures and vibrations, from starts that learned potentials proposed, and r²SCAN+rVV10, optB88-vdW and RPBE are single points on those structures. optB88-vdW is close kin to rev-vdW-DF2, so their agreement shows little, and RPBE has no dispersion, so it binds large fragments too weakly. A star marks what is adsorbed. Each fragment is alone in its cell on a clean face, where a film that grows is crowded and rough. Energies are electronic, with no zero-point energy unless they say so. The slab is Al66Ta18, with its lowest 48 atoms held, in a cell of 1.40 nm² by 27.5 Å, with a dipole correction. Its k-mesh is 2×2 shifted for structures and 3×3 for energies, which are extrapolated from a Gaussian smearing of 0.2 eV. Each energy had a search for lower electronic states. rev-vdW-DF2's also tested for a magnet, and the other methods have spin only where it found one. Free molecules and solids were relaxed in rev-vdW-DF2 too, in cells and meshes of their own, and each method has one cutoff for them and the slab. Atoms count as bonded within 1.22 times the sum of their covalent radii plus 0.1 Å, and hollows of different stacking aren't told apart. Wavenumbers are with the slab held still, so by the reduced mass the stretch of a bond to one of its atoms is too low, by up to about half where that atom is much the lighter.", "search": "The learned potential PET-MAD relaxed 112 starts, which were made by docking it at random sites. It then tried 96 changes to the lowest. Another learned potential relaxed 144 more starts. DFT relaxed 5 of the proposed structures.", "known_errors": ["Against 9 binding energies of H, O and small molecules on Ru, Rh and Ir, derived from measurements, the mean absolute error was 0.33 eV (29% of the mean size) in rev-vdW-DF2, 0.49 (43%) in r²SCAN+rVV10, 0.33 (29%) in optB88-vdW and 0.29 (25%) in RPBE. In rev-vdW-DF2, all of them were too strong. RPBE's error is mostly that of NH₃ and two alkanes, which it binds too weakly or not at all. In rev-vdW-DF2, 7 differences between them of over 0.2 eV (0.61 on average) were 25% off, and 100% had the right sign. So rev-vdW-DF2 missed our pass mark (0.2 eV and 25%, with differences under 50% off and 85% right in sign). Trends between faces are barely tested. No measured case had a halogen, a precursor or a large ligand, or was on Mo or a compound.", "In all 26 whole reactions that were checked against tabulated enthalpies (of metal halides, carbonyls and RuO₄), all four methods put the way from the gaseous precursor to the film too far uphill, by a mean 1.6 to 1.9 eV a molecule (47% to 57% of the mean size). Their spread doesn't show this error, and how it's shared among the steps is unknown.", "A random 75 early fragments were searched again, about three times as hard and from another seed. In rev-vdW-DF2 that found a state over 0.1 eV lower (3% of a mean formation energy) in 6 of them, by at most 0.8 eV. The larger ones among them had had about 50 to 65 starts on PET-MAD, where later ones have 112."], "first_starts_that_became_something_else_on_PET-MAD": {"AlH(cyclo[CCHCHCHCH])(N(CH3)2)*": 2, "Al([CH][CH]1[CH]2[CH][CH]12)(N(CH3)2)*": 1}, "formation_energy_eV": {"reaction": "Al(solid) + 7 CH4(g) + NH3(g) → Al(N(CH3)2)(Cp)* + 10 H2(g)", "rev-vdW-DF2": 5.49, "r²SCAN+rVV10": 6.38, "optB88-vdW": 5.31, "RPBE": 7.94, "range": "2.63 eV, 42% of their mean size (1.07 eV without RPBE)", "signs": "agree"}, "in_rev-vdW-DF2": {"bonded": "Al to 4 Al and 1 Ta; N to 1 Al", "bonds_to_the_slab_Å": {"Al1–Ta(s)": [2.63], "Al1–Al(s)": [2.73, 2.88, 3.04, 3.16], "N6–Al(s)": [2.04]}, "own_bonds_Å": {"Al1–N6": 1.97, "C2–N6": 1.48, "N6–C7": 1.48, "Al1–C13": 2.52, "C11–C13": 1.4, "Al1–C15": 2.13, "C13–C15": 1.45, "C15–C17": 1.44, "C11–C19": 1.43, "C17–C19": 1.41}, "bader_charge_e": -0.45, "bader_charges_e": {"Al1": 1.23, "C2": 0.29, "N6": -1.5, "C7": 0.29, "C11": -0.09, "C13": -0.15, "C15": -0.45, "C17": -0.1, "C19": -0.21}, "work_function_eV": {"clean": 4.01, "with_it": 3.33}, "d_band_centre_of_the_bonded_atoms_when_clean_eV": 0.47, "largest_move_of_a_slab_atom_Å": 0.18, "poses_and_their_eV_above_it_on_the_structures_mesh": [["Al to 4 Al and 1 Ta; N to 1 Al", 0.0], ["Al to 2 Al and 1 Ta; N to 1 Al", 0.42]], "structure_Å": "Al1 0.00 0.00 1.42; C2 -2.40 -1.09 2.73; H3 -2.22 -0.77 3.77; H4 -3.09 -1.95 2.76; H5 -2.88 -0.27 2.18; N6 -1.12 -1.47 2.08; C7 -0.48 -2.52 2.90; H8 0.50 -2.81 2.47; H9 -0.31 -2.17 3.94; H10 -1.11 -3.42 2.95; C11 -0.15 2.96 2.76; H12 -0.83 3.80 2.65; C13 -0.49 1.68 3.22; H14 -1.47 1.37 3.57; C15 0.72 0.87 3.22; H16 0.86 -0.03 3.83; C17 1.79 1.72 2.80; H18 2.84 1.43 2.73; C19 1.26 2.99 2.50; H20 1.83 3.87 2.22; Ta(s) 0.15 0.24 -1.20; Al(s) -1.25 2.38 0.00; Al(s) 1.55 -1.95 -0.03; Al(s) 1.55 2.38 0.03; Al(s) -1.30 -2.02 0.12"}, "run_times": ["a search for a fragment's poses with the learned potential PET-MAD (104 atoms): 1,963 s on 16 vCPUs (Intel Xeon).", "relaxations with a learned potential, and not DFT (104 atoms): 34 s on one shared H100.", "rev-vdW-DF2 relaxation of a slab, 6 runs (84 to 104 atoms): 35 to 1,289 s each on 16 vCPUs (AMD EPYC, Intel Xeon).", "rev-vdW-DF2 single point on a slab, with a search for lower electronic states, 3 runs (84 to 104 atoms): 17 to 238 s each on 16 vCPUs (AMD EPYC).", "r²SCAN+rVV10 single point on a slab, with a search for lower electronic states, 2 runs (84 to 104 atoms): 101 to 471 s each on 16 vCPUs (AMD EPYC, Intel Xeon).", "optB88-vdW single point on a slab, with a search for lower electronic states, 2 runs (84 to 104 atoms): 38 to 184 s each on 16 vCPUs (AMD EPYC, Intel Xeon).", "RPBE single point on a slab, with a search for lower electronic states, 2 runs (84 to 104 atoms): 43 to 213 s each on 16 vCPUs (AMD EPYC, Intel Xeon).", "rev-vdW-DF2 force constants of an adsorbate by finite differences in the DFT code, 4 runs (104 atoms): 579 to 808 s each on 16 vCPUs (AMD EPYC, Intel Xeon)."]}